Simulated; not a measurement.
{"property": "binding energies and charge levels of a defect pair", "host": "silicon", "formula": "Si", "space_group": "Fd-3m", "defect": "C on a site of Si next to an interstitial Ni", "symbol": "C_Si–Ni_i", "method": "The defects' values and the gaps are calculated by DFT, and not measured. The main ones are the hybrid HSE06's, with r²SCAN's beside them where those were obtained. The program is the DFT code, a plane-wave PAW code, at 420 eV, with one mean-value k-point in each supercell. In every functional the cell is held at r²SCAN's lattice, and the host's sites and the distances between them are r²SCAN's. At each charge r²SCAN relaxed many starts in the small cell (sites, bonds made or broken, spins and random moves), and the best of those in the main cell. HSE06 then relaxed the best few at the charges that might be stable, with further starts where a carrier might settle on one atom. In the main cell the lowest states' energies add r²SCAN's change from that k-point to a 2×2×2 mesh. Charged cells have Kumagai and Oba's correction (Phys. Rev. B 89, 195205), by our own code, with the static permittivity. Band edges are the perfect crystal's in the same functional, a hybrid's from a coarse mesh plus r²SCAN's change to a fine one, and they aren't shifted to the measured gap. As a check of the size, r²SCAN's lowest structures were relaxed again in the large cell. There is no spin–orbit coupling, dispersion term or vibrational energy. Each run's spin is collinear and fixed. Open shells with no net spin were tried only on dangling bonds in a covalent crystal, or where some moments had turned over by themselves. Holes on separate anions were mostly tried only with parallel spins, so their net spin is undecided.", "known_error": "Against 60 measured levels of pairs, most of them in Si and none a deep one in an oxide, this method's HSE06 missed by 0.09 eV on average and by at most 0.42, so close levels or spins may be in the wrong order, and 14 of the 60 came out metastable or at or beyond a band's edge. Against 18 measured binding energies HSE06 missed by 0.21 eV on average and by at most 0.74, nearly always binding too strongly. Other functionals' values weren't checked against measurements. Levels in wide-gap oxides and nitrides are probably less sure, since they move with the share of exact exchange. The large cell moved about 95% of r²SCAN's levels and bindings by 0.09 eV or less, though it tends to move a layered host's further. Searching 61 defects again, with three times the random moves, found a lower state in HSE06 for 5 of them, by 0.2 to 0.5 eV, and at 7 of 183 stable charges.", "definitions": "The two parts are nearest neighbours of their kinds of site, and an interstitial lies beside its partner or on an atom beside it. A binding energy is the separate parts' energy less the pair's, so it's positive where they attract. At a fixed charge the parts share it in the cheapest way that their counted states allow, which may leave a hole (h⁺) or an electron (e⁻) to the crystal. At a given Fermi level each has its own stable charge, and electrons come and go at that level. A neutral defect is the lowest of its neutral state and its charged ones with their carriers given to the crystal, at the band's edge or self-trapped. Each charge has the lowest sites, shape and spin that were found for it, so a level may join states on unlike sites. Levels are thermodynamic. Stable charges, structures and unlabelled values are HSE06's. A level at or just beyond an edge is of a localised state, and may lie inside the real gap, above all where HSE06's is too narrow. Another functional's values are for the same charges, from its own valence band, and may lie outside its own gap. They're left out where no such state was obtained in it, or its lowest isn't counted. A state isn't counted if a carrier has over 30% of its weight spread on the far half of the atoms, so shallow, hydrogen-like levels are missing, and such a donor or acceptor shows as charged across the gap. Nor is one in which the host breaks down at an extreme charge, by joining its anions with more holes than the parts bring or by further atoms leaving their sites, though most that have a milder charge's shape do count, as do most pairs with v_O at +2. Such states weren't searched in full. A state's energy is its cell's less the perfect cell's, with its electrons exchanged at the valence band's top and no reservoir for its atoms. Its nearest atoms are in Å from its middle. An atom's moment is the spin in its share of the cell, which can be a neighbour's dangling bond's. A small v is a vacancy.", "notes_with_values_in_HSE06_unless_they_name_another_method": [], "band_gap_eV": {"HSE06": 1.14, "r2SCAN": 0.77}, "binding_energies": {"at_fixed_charge": [{"reaction": "C_Si(0) + Ni_i(0) → C_Si–Ni_i(0)", "binding_eV": {"HSE06": 0.12, "r2SCAN": 0.14, "r2SCAN_in_the_large_cell": 0.14}}], "by_fermi_level_in_HSE06": [{"fermi_level": "the valence band's top", "reaction": "C_Si(0) + Ni_i(0) → C_Si–Ni_i(0)", "binding_eV": {"HSE06": 0.12}}, {"fermi_level": "mid-gap", "reaction": "C_Si(0) + Ni_i(0) → C_Si–Ni_i(0)", "binding_eV": {"HSE06": 0.12}}, {"fermi_level": "the conduction band's bottom", "reaction": "C_Si(0) + Ni_i(0) → C_Si–Ni_i(0)", "binding_eV": {"HSE06": 0.12}}], "between_neutral_defects_in_HSE06": {"binding_eV": {"HSE06": 0.12}, "with_their_carriers_in_the_crystal": []}}, "stable_charges_in_HSE06": [0], "charge_transition_levels": [], "parts_alone": {"C_Si": {"stable_charges_in_HSE06": [0], "charge_transition_levels": []}, "Ni_i": {"stable_charges_in_HSE06": [0], "charge_transition_levels": [], "levels_at_or_just_beyond_an_edge_in_HSE06": [{"transition": "(+1/0)", "above_valence_band_eV": {"HSE06": -0.02}, "below_conduction_band_in_HSE06_eV": 1.16}]}}, "states": [{"method": "HSE06", "charge": 2, "stable_for_fermi_levels_eV": null, "net_spin_μB": 0, "structure": "One C lies on a 4-fold site of Si, with 4 Si at 2.01 to 2.08 Å and 1 Ni at 2.08 Å. One Ni lies between the sites, with 1 C at 2.08 Å and 5 Si at 2.24 to 2.45 Å. Those two atoms are 2.08 Å apart.", "energy_eV": {"HSE06": -5449.755}, "of_which_Kumagai_Oba_correction_eV": 0.372}, {"method": "HSE06, with r²SCAN's change to the finer mesh in its energy", "charge": 1, "stable_for_fermi_levels_eV": null, "net_spin_μB": 1, "structure": "One C lies on a 4-fold site of Si, with 4 Si at 2.00 to 2.09 Å and 1 Ni at 2.13 Å. One Ni lies between the sites, with 1 C at 2.13 Å and 7 Si at 2.29 to 2.89 Å. Those two atoms are 2.13 Å apart. Its largest moments, in μB, are 0.60 on Ni.", "energy_eV": {"HSE06": -5450.08}, "of_which_Kumagai_Oba_correction_eV": 0.127}, {"method": "HSE06, with r²SCAN's change to the finer mesh in its energy", "charge": 0, "stable_for_fermi_levels_eV": [0.0, 1.14], "net_spin_μB": 0, "structure": "One C lies on a 4-fold site of Si, with 4 Si at 1.99 to 2.01 Å. One Ni lies between the sites, with 6 Si at 2.26 to 2.42 Å. Those two atoms are 3.24 Å apart.", "energy_eV": {"HSE06": -5450.346}, "of_which_Kumagai_Oba_correction_eV": 0, "nearest_atoms": ["C 0.21 -0.21 1.59", "Ni -0.21 0.21 -1.59", "Si 1.37 0.95 2.72", "Si -0.95 -1.38 2.72", "Si -0.93 0.93 0.43", "Si 1.33 -1.34 0.36", "Si 1.63 1.20 -2.59", "Si -1.20 -1.63 -2.59", "Si 0.22 2.48 -1.15", "Si -2.48 -0.22 -1.15", "Si 0.20 -0.20 -3.94", "Si 0.18 -2.86 -1.13", "Si 2.86 -0.18 -1.13"], "next_state_found": {"method": "HSE06", "higher_by_eV": {"HSE06": 0.31}, "net_spin_μB": 0, "structure": "One Ni lies between the sites, with 1 C at 1.98 Å and 6 Si at 2.31 to 2.49 Å. One C lies on a 4-fold site of Si, with 4 Si at 1.94 to 2.08 Å and 1 Ni at 1.98 Å. Those two atoms are 1.98 Å apart."}}], "search": {"charges_tried": [-2, -1, 0, 1, 2, 3, 4], "r2SCAN_relaxations_in_the_small_cell": 371, "r2SCAN_relaxations_in_the_main_cell": 33, "HSE06_relaxations": 10}, "host_crystal": {"lattice": "relaxed in r²SCAN", "primitive_cell_Å": ["0.0000 2.7221 -2.7221", "-2.7221 -2.7221 0.0000", "0.0000 2.7221 2.7221"], "atoms_Å": ["Si -2.0415 0.6805 -2.0416", "Si -0.6805 2.0416 2.0416"], "static_permittivity_in_r2SCAN_xx_yy_zz": [11.7, 11.7, 11.7], "supercells": {"small": {"atoms": 64, "nearest_image_Å": 10.9}, "main": {"atoms": 216, "nearest_image_Å": 16.3, "matrix": [[-3, -6, -3], [-3, 0, 3], [-3, 0, -3]], "k_point": [0.23, -0.23, -0.25]}, "large": {"atoms": 512, "nearest_image_Å": 21.8}}}, "run_times": ["search of many r²SCAN relaxations, four at a time, in the small cell, 11 runs (64 to 65 atoms): 559 to 1,395 s each on 16 vCPUs (AMD EPYC).", "r²SCAN relaxation, in the main cell, 34 runs: 70 to 434 s each on 8 vCPUs (AMD EPYC, Intel Xeon).", "HSE06 band edges, in the primitive cell (2 atoms): 7 s on 32 vCPUs (AMD EPYC).", "r²SCAN band edges, in the primitive cell, 2 runs (2 atoms): 6 to 14 s each on 32 vCPUs (AMD EPYC).", "HSE06 relaxation, in the main cell, 11 runs: 7 to 23 s each on one H100.", "r²SCAN single point, in the main cell on 2×2×2 k-points, 11 runs: 87 to 296 s each on 16 vCPUs (AMD EPYC, Intel Xeon).", "r²SCAN single point, in the main cell, 5 runs: 68 to 132 s each on 8 vCPUs (AMD EPYC).", "r²SCAN relaxation, in the large cell: 113 s on 32 vCPUs (AMD EPYC).", "r²SCAN relaxation, in the large cell, 2 runs: 11 to 21 s each on one H100."]}